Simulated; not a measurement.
{"formula": "La2PtAgGe4", "space_group": "Amm2", "property": "Bader charges", "method": {"name": "r²SCAN, with Bader's analysis of the density", "program": "our DFT code", "known_error": "In our tests on over 100 crystals, our DFT code's and VASP's mean charges of an element differed by 0.01 e in the median, and by about 0.3 e at most, in perchlorates, where our DFT code's match a calculation with all the electrons."}, "notes": ["Sites are numbered by element in the order of the structure's list, and are given only where an element's atoms differ by 0.05 e or more.", "A Bader charge is not an oxidation state: in a salt it's usually smaller, and in an alloy it also counts how the atoms share the space.", "Our own script averages the atoms' charges, and gives any maximum of the density on a bond between two like atoms of a non-metal or metalloid to those atoms.", "Electrons between the atoms, as in an electride, count as an atom's unless the density has a maximum there.", "The values leave out spin–orbit coupling."], "values": {"mean_charges_e": {"La": 1.57, "Pt": -1.23, "Ag": -0.54, "Ge": -0.34}, "charges_of_unlike_sites_e": {"Ge1": -0.02, "Ge2": -0.56, "Ge3": -0.78, "Ge4": -0.02}, "mean_basin_volumes_Å3": {"La": 22.9, "Pt": 23.4, "Ag": 20.4, "Ge": 21.1}}, "structure": {"cell": {"a": 4.437, "b": 4.456, "c": 17.615}, "sites": [["La", "2a", 0, 0, 0], ["La", "2b", 0.5, 0, 0.2137], ["Pt", "2a", 0, 0, 0.7893], ["Ag", "2b", 0.5, 0, 0.4376], ["Ge", "2a", 0, 0, 0.3558], ["Ge", "2a", 0, 0, 0.649], ["Ge", "2b", 0.5, 0, 0.5794], ["Ge", "2b", 0.5, 0, 0.8569]], "relaxed_in": "r²SCAN", "starting_structure": "a calculated one from the Open Quantum Materials Database"}, "ground_state": {"method": "r²SCAN", "program": "our DFT code", "energy_above_hull_meV_per_atom": 37, "magnetic_order": "none"}, "run_times": {"this_property": ["Our DFT code, r²SCAN single point with Bader charges (8 atoms, 512 k-points): 87 s on 4 vCPUs (Intel Xeon)."]}}